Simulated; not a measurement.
{"formula": "Hf2MoNi", "space_group": "Fm-3m", "property": "plasma frequency and Fermi velocity", "method": {"name": "r²SCAN", "program": "The DFT code and BoltzTraP2 26.3.1", "known_error": "In our tests on 28 metals, its plasma frequencies missed the measured ones by 13% in the median and were mostly too high, most of all in the magnets Fe and FeSn, at 1.7 and 2.6 times the measured."}, "notes": ["BoltzTraP2 interpolated the bands from 680 irreducible k-points. The sums over the Fermi surface are at 300 K, without spin–orbit coupling. The plasma frequency is Drude's, unscreened. All electrons are taken to have one mean free path λ, which isn't calculated. Correlations that make electrons heavier are left out."], "values": {"plasma_frequency_eV": 3.62, "rms_fermi_velocity_1e5_m_per_s": 4.27, "resistivity_times_mean_free_path_1e-16_ohm_m2": 16.9}, "structure": {"cell": {"a": 6.463}, "sites": [["Hf", "8c", 0.25, 0.25, 0.25], ["Mo", "4a", 0, 0, 0], ["Ni", "4b", 0.5, 0.5, 0.5]], "relaxed_in": "r²SCAN", "starting_structure": "a calculated one from the Alexandria database"}, "ground_state": {"method": "r²SCAN", "program": "dft", "energy_above_hull_meV_per_atom": 92, "magnetic_order": "none"}, "notes_on_the_results": {"notes": ["On their own k-mesh, these sums have 0.46 states per eV and atom at the Fermi level."]}, "run_times": {"this_property": ["r²SCAN single point with band energies, 7 runs (4 atoms, 9×9×9 k-mesh): from 8 s (bands at 47 k-points) to 22 s (bands at 320 k-points) on 4 vCPUs (Intel Xeon), summing to 1.9 min.", "BoltzTraP2, band interpolation and Boltzmann transport, 4 runs (4 atoms, 4 bands): from 5 s (47 irreducible k-points) to 13 s (680 irreducible k-points) on 4 vCPUs (AMD EPYC), summing to 31 s.", "Together these used 9.7 vCPU-minutes."]}}